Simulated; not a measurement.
{"formula": "K4La3AcSe8", "space_group": "R-3m", "property": "orbital make-up of the electronic states", "method": {"name": "r²SCAN+rVV10, with Löwdin's projections of the states", "program": "our DFT code", "known_error": "In our tests on 61 crystals, our DFT code and VASP agreed within 0.05 eV on a centre and 1 point on a share nine times in ten, but another choice of orbitals often changes a share by 10 to 60% of itself, and typically moves a centre by 0.1 eV, or by 0.3 for an early metal's d and 0.7 for a metal's p."}, "notes": ["Our DFT code projects the states on free atoms' orbitals, made orthogonal by Löwdin's method, and our own script averages over energy, so counts and shares are approximate.", "A shell's centre is the mean energy of the middle 80% of its filled states, over all its element's atoms, and its marks are the means around their 10% and 90% points. Its count includes its share of the bonds, so a formally empty shell has one too.", "Energies are from the valence-band top, and states are counted down to −12 eV, or −17 for K 3p, La 5d, Ac 6d and Se 4p. A shell may have gaps between its marks, so its centre is a mean and needn't be a level. Weight in a distant band can pull a mark far out, and the centre too.", "The shares of the highest filled and the lowest empty state are means over any states that are degenerate with them. Those within 0.3 eV can differ, since a flatter band nearby can outweigh that state.", "The rest of the states lies in shells that aren't named, such as most elements' outer s, or in no orbital, as between the atoms. Most metals' empty p shells aren't projected on, so their neighbours' counts and shares take in part of that weight.", "The d shells of La and Ac are wide enough to take in part of the neighbours' states, so their weight in the filled states can be too high.", "The f shell of La is empty in the free atom, so its count is mixed in from other states, and its weight in the filled states depends much on the projection.", "The f shell of Ac is empty in the free atom, so its count is mixed in from other states, and its weight in the filled states depends much on the projection.", "r²SCAN puts the empty f levels of La too low, so their share of the lowest empty states can be too high.", "These states are calculated without spin–orbit coupling, which would split Se 4p.", "The remaining notes are on the crystal's structure and ground state.", "The gap in r²SCAN+rVV10 is typically 20 to 30% too narrow, by our tests.", "With spin–orbit coupling a gap in r²SCAN+rVV10 is usually too narrow, so it needn't be nearer the real one than the gap without."], "structure": {"cell": {"a": 8.9, "c": 22.639}, "sites": [["K", "3a", 0, 0, 0], ["K", "9e", 0.5, 0, 0], ["La", "9d", 0.5, 0, 0.5], ["Ac", "3b", 0, 0, 0.5], ["Se", "6c", 0, 0, 0.2382], ["Se", "18h", 0.1634, 0.8366, 0.0939]], "relaxed_in": "r²SCAN+rVV10", "starting_structure": "a calculated one from the Alexandria database"}, "values": {"filled_shells": {"K 3p": {"electrons_per_atom": 6.0, "centre_eV": -12.73, "lower_mark_eV": -12.8, "upper_mark_eV": -12.5}, "La 5d": {"electrons_per_atom": 1.7, "centre_eV": null, "lower_mark_eV": null, "upper_mark_eV": -0.8}, "La 4f": {"electrons_per_atom": 0.2, "centre_eV": -0.55, "lower_mark_eV": -2.9, "upper_mark_eV": -0.2}, "Ac 6d": {"electrons_per_atom": 1.8, "centre_eV": null, "lower_mark_eV": null, "upper_mark_eV": -0.8}, "Ac 5f": {"electrons_per_atom": 0.5, "centre_eV": -1.72, "lower_mark_eV": -10.3, "upper_mark_eV": -0.2}, "Se 4p": {"electrons_per_atom": 4.9, "centre_eV": -1.0, "lower_mark_eV": -1.9, "upper_mark_eV": -0.3}}, "shares_within_0.3_eV_of_the_valence_band_top_percent": {"Se 4p": 90, "La 4f": 4, "Ac 5f": 2, "La 5d": 1, "the rest": 3}, "shares_within_0.3_eV_of_the_conduction_band_bottom_percent": {"La 5d": 59, "Ac 6d": 15, "Se 4p": 8, "La 4f": 4, "the rest": 14}, "shares_of_the_highest_filled_state_percent": {"Se 4p": 90, "La 4f": 6, "Ac 5f": 3, "the rest": 2}, "shares_of_the_lowest_empty_state_percent": {"La 5d": 64, "Ac 6d": 13, "Se 4p": 7, "the rest": 15}}, "ground_state": {"method": "r²SCAN+rVV10", "program": "our DFT code", "energy_above_hull_meV_per_atom": 3, "magnetic_order": "none"}, "notes_on_the_results": {"notes": ["Part of La 5d lies far down, among the s bands, which pull its lower mark down to −10.0 eV, and can pull its centre too, which comes out at −2.09 eV, so neither is given as a value.", "Part of Ac 6d lies far down, among the s bands, which pull its lower mark down to −11.1 eV, and can pull its centre too, which comes out at −2.68 eV, so neither is given as a value.", "The highest energy at which K 3p holds most of the states is −12.51 eV, and the next band begins 1.05 eV above that."]}, "run_times": {"this_property": ["Our DFT code, r²SCAN+rVV10 single point with density of states (16 atoms, 4×4×4 k-mesh, 8×8×8 k-mesh for the density of states): 2.0 min on 16 vCPUs (Intel Xeon)."]}}